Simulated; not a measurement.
{"formula": "Ag2Au2Sn", "space_group": "P4/mbm", "property": "optical response and colour of a metal", "method": {"name": "r²SCAN", "program": "dft", "known_error": "In our tests on 21 metals, its reflectance near 633 nm missed the measured one by 4 percentage points in the median, but by 19 to 28 in copper, TiN and AuAl₂, and in an earlier test by 38 in VN."}, "notes": ["The spectrum is that of independent particles, without local fields or spin–orbit coupling. The free electrons' damping isn't calculated, but taken as 0.1 eV. The transitions between bands are smeared by 0.1 eV, and their lifetimes, which would smooth peaks and dips, are left out.", "A reflectance is a flat surface's at normal incidence, and the colour is that of its mirror reflection in daylight. They and ε are means over polarisations. The film is free-standing and has that mean ε, and the sunlight is AM1.5G. The sphere is far smaller than the wavelength, and a value for a range is a mean over photon energy.", "r²SCAN puts the filled d bands of Ag and Au too high, so any transitions from them begin too low, in a true metal by some tenths of an eV.", "The lowest plasmon is taken as the first energy at which ε₁ rises through zero with an ε₂ under 2, or under 5 if that zero is sharp. The strongest peak of energy loss can lie far higher. Over 8 eV ε₁ often grazes zero, so the plasmon can be many eV wide, and another zero could have counted. Its energy hasn't been tested against measurement."], "structure": {"cell": {"a": 7.442, "c": 3.532}, "sites": [["Ag", "4g", 0.1566, 0.6566, 0], ["Au", "4h", 0.3603, 0.8603, 0.5], ["Sn", "2b", 0, 0, 0.5]], "relaxed_in": "r²SCAN", "starting_structure": "a calculated one from the Alexandria database"}, "values": {"unscreened_plasma_energy_of_free_electrons_eV": 6.3, "least_unscreened_plasma_energy_over_polarisations_eV": 6.15, "polarisation_of_plasmon_and_onset": "none, as they are those of the mean ε", "lowest_plasmon_eV": 10.71, "interband_onset_eV": null, "reflectance_percent": {"450 nm": 70, "550 nm": 75, "633 nm": 79, "650 nm": 80}, "permittivity_at_633_nm": {"ε1": -20, "ε2": 13}, "interband_ε2": {"0.5 eV": 108, "0.75 eV": 86, "1 eV": 71, "1.25 eV": 34, "1.5 eV": 20, "2 eV": 12, "3 eV": 6.0, "5 eV": 4.3}, "plasmonic_quality_−ε1/ε2_at_633_nm": 1.5, "colour_CIELAB": {"L*": 90, "a*": 0, "b*": 5, "C*": 5}, "sunlight_absorbed_by_an_opaque_piece_percent": 20, "daylight_through_a_10_nm_film_percent": 29, "width_of_hyperbolic_range_eV": 0.0, "absorption_of_a_small_sphere_in_water_um2_per_um3": {"400 to 700 nm": 19, "700 to 1350 nm": 1.9}, "mean_interband_ε2_from_800_to_2500_nm": 62}, "ground_state": {"method": "r²SCAN", "program": "dft", "energy_above_hull_meV_per_atom": 90, "magnetic_order": "none"}, "notes_on_the_results": {"notes": ["The free electrons' plasma energy is 6.30 eV (6.4 across c and 6.2 along c). The mean ε₁ first rises through zero at 9.35 eV, but with an ε₂ of 2.2 that is too damped to count as a plasmon. With such a loss a zero counts only if its width is under a fifth of its energy, and this one's width is more than that energy. The lowest zero that is sharp, or has little loss, is the plasmon at 10.71 eV.", "The mean ε₂ of the transitions between bands is already over 1 at 0.3 eV, the lowest energy that is looked at, so no onset is given. A clear window, in which it stays under 1 just above the plasmon, is looked for only where the plasmon lies under 5 eV.", "The absorption of a small sphere of it in water has no strong, clear peak between 0.5 and 5 eV, but rises to 104 μm² per μm³ by 5 eV. The sphere's plasmon needs ε₁ near −3.5 and a small ε₂.", "From 7.31 eV to 7.41 eV, ε₁ is negative for one polarisation and positive for another. But to count as hyperbolic it has to be larger in size than ε₂ in both, and no such range is 0.05 eV wide. Within that stretch it comes nearest at 7.36 eV, where ε is −0.65 + 2.9i across c and 0.02 + 3.2i along c."]}, "run_times": {"this_property": ["r²SCAN single point with independent-particle optics (10 atoms, 300 k-points, 150-point k-mesh for the optics, 149 bands, k·p interpolation between the k-points): 3.0 min on 4 vCPUs (Intel Xeon)."]}}